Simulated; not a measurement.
{"formula": "MgMnRh4Ga2", "space_group": "P4/mmm", "property": "surface energy and work function", "of": {"face": "(1 0 1)", "terminations": ["half a plane of Rh, with MgMn at 0.86 Å beneath it as cut", "half a plane of Rh, with 2 Ga at 0.86 Å beneath it as cut"]}, "method": {"name": "r²SCAN on a slab", "program": "dft", "known_error": "In our r²SCAN tests on four faces of Fe and Ni, work functions were 0.25 to 1.0 eV too low, and Fe's mean surface energy matched measurement; other magnets' are untested."}, "notes": ["The slab was started in the crystal's magnetic order, and no other was tried at the face.", "The surface stress is rough: in our test on one face of a metal, it went from 0.8 to 1.9 N/m with the mesh and the thickness.", "The moments are sizes, for each element's outermost atoms, however deep those lie. Each is within a sphere whose radius is about 0.4 of its atom's shortest bond, so a change in that bond at the face changes the value by that alone.", "The cut leaves half of one plane on each side, and a face that ends in a whole plane can have very different values.", "The cut breaks 19.0 Rh–Ga (2.60 to 2.63 Å), 19.0 Rh–Rh (3.02 to 3.07 Å), 12.7 Mg–Rh (2.63 Å), 9.5 Mg–Ga (3.02 Å), 9.5 Mn–Ga (3.02 Å) and 6.3 Mn–Rh (2.60 Å) bonds per nm², for the two new faces together.", "The slab's two sides differ, so its energy and stress are their means, and any pair of numbers is in the order of the terminations.", "The slab is bare and stoichiometric. A learned potential (PET-OMat) chose its cut and starting positions, from which r²SCAN relaxed it, with its middle held. A reconstruction may have been missed, and no other thickness was tried.", "The remaining notes are on the crystal's structure and ground state.", "r²SCAN can give a metal moments that are too large, or that the real one lacks, and can choose the wrong order."], "structure": {"cell": {"a": 4.267, "c": 6.04}, "sites": [["Mg", "1a", 0, 0, 0], ["Mn", "1d", 0.5, 0.5, 0.5], ["Rh", "4i", 0, 0.5, 0.2538], ["Ga", "1b", 0, 0, 0.5], ["Ga", "1c", 0.5, 0.5, 0]], "relaxed_in": "r²SCAN", "starting_structure": "a calculated one from the Open Quantum Materials Database", "slab": {"atoms": 32, "thickness_A": 13.9, "surface_cell": {"a": 4.26, "b": 7.4, "gamma": 90.0}}}, "values": {"mean_surface_energy_J_per_m2": 2.25, "work_function_eV": [4.09, 4.64], "mean_tensile_surface_stress_averaged_over_directions_N_per_m": 1.7, "outer_atoms_move_out_from_slab_middle_A": [{"Rh": -0.26}, {"Rh": -0.26}], "moment_within_spheres_of_topmost_atoms_μB": [{"Mn": 3.98}, {"Mn": 3.54}], "their_moment_within_spheres_in_the_crystal_μB": [{"Mn": 3.83}, {"Mn": 3.83}]}, "ground_state": {"method": "r²SCAN", "program": "dft", "energy_above_hull_meV_per_atom": 0, "magnetic_order": "antiferromagnetic"}, "notes_on_the_results": {"notes": ["Another cut of this face gives 2.22 J/m², as the mean of its two sides.", "Another cut of this face gives 2.21 J/m²."]}, "run_times": {"this_property": ["The learned potential PET-OMat, first guess at the structure, which DFT may not use (16 atoms): 11 s on 4 vCPUs (Intel Xeon).", "The learned potential PET-OMat, screening and relaxations of candidate slabs, 3 runs (at most 96 atoms): from 33 s (1 face) to 3.3 min (11 faces) on 16 vCPUs (AMD EPYC), summing to 4.8 min.", "r²SCAN relaxation in a fixed cell, 6 runs (spin-polarised, cell with vacuum): from 48 s (32 atoms, 45 k-points, 4 steps) to 11 min (64 atoms, 25 k-points, 5 steps) on 16 vCPUs, summing to 23 min.", "r²SCAN single point, 10 runs (spin-polarised): from 34 s (16 atoms, 1,024 k-points) to 8.7 min (64 atoms, 56 k-points, cell with vacuum) on 16 vCPUs, summing to 30 min.", "Together these used 15 vCPU-hours.", "These runs were for 6 cuts of its faces together."]}}